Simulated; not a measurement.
{"formula": "Mg3PdAl3Si2", "space_group": "P-62m", "property": "optical response and colour of a metal", "method": {"name": "r²SCAN", "program": "dft", "known_error": "In our tests on 21 metals, its reflectance near 633 nm missed the measured one by 4 percentage points in the median, but by 19 to 28 in copper, TiN and AuAl₂, and in an earlier test by 38 in VN."}, "notes": ["The spectrum is that of independent particles, without local fields or spin–orbit coupling. The free electrons' damping isn't calculated, but taken as 0.1 eV. The transitions between bands are smeared by 0.1 eV, and their lifetimes, which would smooth peaks and dips, are left out.", "A reflectance is a flat surface's at normal incidence, and the colour is that of its mirror reflection in daylight. They and ε are means over polarisations. The film is free-standing and has that mean ε, and the sunlight is AM1.5G. The sphere is far smaller than the wavelength, and a value for a range is a mean over photon energy. The dip is the lowest clear local minimum from 390 to 750 nm, and its place is only rough.", "The lowest plasmon is taken as the first energy at which ε₁ rises through zero with an ε₂ under 2, or under 5 if that zero is sharp. The strongest peak of energy loss can lie far higher. Over 8 eV ε₁ often grazes zero, so the plasmon can be many eV wide, and another zero could have counted. Its energy hasn't been tested against measurement."], "structure": {"cell": {"a": 6.681, "c": 3.988}, "sites": [["Mg", "3f", 0.4071, 0, 0], ["Pd", "1a", 0, 0, 0], ["Al", "3g", 0.7514, 0, 0.5], ["Si", "2d", "1/3", "2/3", 0.5]], "relaxed_in": "r²SCAN", "starting_structure": "a calculated one from the Alexandria database"}, "values": {"unscreened_plasma_energy_of_free_electrons_eV": 4.46, "least_unscreened_plasma_energy_over_polarisations_eV": 3.99, "polarisation_of_plasmon_and_onset": "along c", "lowest_plasmon_eV": 15.86, "interband_onset_eV": null, "reflectance_percent": {"450 nm": 58, "550 nm": 55, "633 nm": 64, "650 nm": 64}, "permittivity_at_633_nm": {"ε1": 4.1, "ε2": 35}, "dip_in_reflectance": {"wavelength_nm": 520, "reflectance_percent": 52}, "interband_ε2": {"0.5 eV": 8.2, "0.75 eV": 17, "1 eV": 13, "1.25 eV": 27, "1.5 eV": 33, "2 eV": 34, "3 eV": 29, "5 eV": 6.9}, "colour_CIELAB": {"L*": 80, "a*": 8, "b*": 0, "C*": 8}, "sunlight_absorbed_by_an_opaque_piece_percent": 42, "daylight_through_a_10_nm_film_percent": 16, "width_of_hyperbolic_range_eV": 0.0, "absorption_of_a_small_sphere_in_water_um2_per_um3": {"400 to 700 nm": 9.4, "700 to 1350 nm": 3.0}, "mean_interband_ε2_from_800_to_2500_nm": 20}, "ground_state": {"method": "r²SCAN", "program": "dft", "energy_above_hull_meV_per_atom": 0, "magnetic_order": "none"}, "notes_on_the_results": {"notes": ["The free electrons' plasma energy is 4.46 eV (4.0 across c and 5.3 along c). The plasmon is given for light polarised along c, where the crystal conducts best. That polarisation's ε₁ first rises through zero at 0.93 eV, but with an ε₂ of 17 that is too damped to count as a plasmon. The lowest zero that is sharp, or has little loss, is the plasmon at 15.86 eV.", "Up to 8 eV, the mean ε₂ of the transitions between bands has local peaks of 35 at 1.7 eV and 29 at 3.0 eV. For light polarised along c, the ε₂ of the transitions between bands is already over 1 at 0.3 eV, the lowest energy that is looked at, so no onset is given. A clear window, in which it stays under 1 just above the plasmon, is looked for only where the plasmon lies under 5 eV.", "At 633 nm, by axis, ε is 12 + 44i across c and −12 + 17i along c. Depending on the polarisation, it reflects 63% across c and 67% along c, a contrast of 4 points.", "Between 0.5 and 5 eV, a small sphere of it in water absorbs with its most prominent peak at 2.26 eV, where its cross-section for each volume is 13 μm² per μm³ and ε is −1.3 + 9.2i for the polarisation that absorbs most. By 5 eV that cross-section has risen further, to 56. The sphere's plasmon needs ε₁ near −3.5 and a small ε₂.", "From 1.58 eV to 2.29 eV, ε₁ is negative for one polarisation and positive for another, and that is the widest of several such stretches. But to count as hyperbolic it has to be larger in size than ε₂ in both, and no such range is 0.05 eV wide. Within that stretch it comes nearest at 1.79 eV, where ε is 22 + 38i across c and −16 + 28i along c."]}, "run_times": {"this_property": ["r²SCAN single point with independent-particle optics (9 atoms, 539 k-points, 84 bands, k·p interpolation between the k-points): 57 s on 4 vCPUs (AMD EPYC)."]}}